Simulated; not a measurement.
{"formula": "V4Cr3Fe", "space_group": "P4/mmm", "property": "electric field gradients and quadrupole couplings", "method": {"name": "r²SCAN", "program": "dft", "known_error": "In our tests on 74 crystals, none a known magnet or with a U, 83 quadrupole couplings lay typically 10% from the measured ones, but small ones can be far off, and in four salts with nearly degenerate d orbitals Fe's Mössbauer splittings were mostly 1.6 to 3 times too large."}, "notes": ["The gradients are for atoms at rest. Vzz is the tensor's principal value of largest size. A coupling is the size of eQVzz/h, for the isotope's tabulated quadrupole moment Q (Stone, IAEA, INDC(NDS)-0833, 2021). A site's number counts its element's sites in the structure's order.", "The gradients are those of the magnetic state, whose order, uneven filling of the orbitals or slight distortion can give a site a gradient or an asymmetry that the structure's symmetry forbids. Where it makes a site's atoms differ, the largest is given. An NQR line leaves out the hyperfine field of that order, which would split it.", "The remaining notes are on the crystal's structure and ground state.", "r²SCAN puts the magnetic metals Cr, Fe and Co too low in energy beside many of their compounds, so one that has been made can seem unstable, most of all where that element is among its competing phases.", "r²SCAN can give a metal moments that are too large, or that the real one lacks, and can choose the wrong order."], "caution": "Some of these results are doubtful; see the notes after them.", "structure": {"cell": {"a": 4.147, "c": 5.864}, "sites": [["V", "4i", 0, 0.5, 0.2496], ["Cr", "1a", 0, 0, 0], ["Cr", "1b", 0, 0, 0.5], ["Cr", "1c", 0.5, 0.5, 0], ["Fe", "1d", 0.5, 0.5, 0.5]], "relaxed_in": "r²SCAN", "starting_structure": "a calculated one from the Alexandria database"}, "values": {"sites": {"V": {"Vzz_1e21_V_per_m2": 0.23, "asymmetry": 0.98, "isotope": "51V", "quadrupole_coupling_size_MHz": 0.29, "highest_NQR_line_MHz": 0.056}, "Cr1": {"Vzz_1e21_V_per_m2": 0.08, "asymmetry": 0.0, "isotope": "53Cr", "quadrupole_coupling_size_MHz": 0.284, "highest_NQR_line_MHz": 0.142}, "Cr2": {"Vzz_1e21_V_per_m2": -2.96, "asymmetry": 0.0, "isotope": "53Cr", "quadrupole_coupling_size_MHz": 10.7, "highest_NQR_line_MHz": 5.37}, "Cr3": {"Vzz_1e21_V_per_m2": 2.92, "asymmetry": 0.0, "isotope": "53Cr", "quadrupole_coupling_size_MHz": 10.6, "highest_NQR_line_MHz": 5.29}, "Fe": {"Vzz_1e21_V_per_m2": 0.22, "asymmetry": 0.0}}}, "ground_state": {"method": "r²SCAN", "program": "dft", "energy_above_hull_meV_per_atom": 4, "magnetic_order": "ferrimagnetic"}, "notes_on_the_results": {"notes": ["At V, a coarser mesh of k-points changes the gradient by 6%.", "By Löwdin's projections, V's d orbitals hold 3.93 electrons, and dxy + dx²−y² − (dxz + dyz)/2 − dz² is +0.07, with z along the axis of Vzz. These counts move charge from anions to cations, so they compare only between sites with like neighbours, and to about 0.03 electron. A positive imbalance makes Vzz more positive, but uneven p orbitals, which aren't counted, often outweigh it.", "At Cr1, Cr2, Cr3 and Fe, a coarser mesh of k-points may change the gradient by up to a quarter, or by 0.04 × 10²¹ V/m² where it is small.", "Where the asymmetry is near 1, Vzz's sign and axis say little."]}, "run_times": {"this_property": ["r²SCAN single point with electric field gradients, 2 runs (8 atoms, spin-polarised): 50 s (1,792 k-points) and 81 s (3,920 k-points) on 16 vCPUs (AMD EPYC).", "r²SCAN single point (8 atoms, 864 k-points, spin-polarised): 1.8 min on 4 vCPUs (AMD EPYC).", "Together these used 42 vCPU-minutes."]}}